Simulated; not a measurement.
{"formula": "Ba2OF2", "space_group": "Ibam", "property": "effective masses", "method": {"name": "r²SCAN without spin–orbit coupling or phonons, as the bare bands' conductivity masses, averaged over each edge's carriers at 300 K", "program": "The DFT code and BoltzTraP2 26.3.1", "known_error": "We have no test on bands as narrow as its holes', whose masses depend strongly on the functional, and whose real carriers often hop as small polarons, while in our tests the electrons' masses of 12 semiconductors were 8% off HSE06's."}, "notes": ["A carrier's mass is the harmonic mean over directions.", "The distance to the next band is the least at one k-point, among the states within 0.1 eV of the edge.", "Values are capped at 50 mₑ. A heavier mass is only rough, and the interpolation's noise can make it far too light.", "Coordinates of k are in the reciprocal axes of the conventional cell.", "The remaining notes are on the crystal's structure and ground state.", "The gap in r²SCAN is typically 20 to 30% too narrow, by our tests."], "values": {"electron_mass_mₑ": 0.52, "electron_masses_by_direction_mₑ": {"along c": 0.42, "along b": 0.57, "along a": 0.62}, "electron_density_of_states_mass_mₑ": 0.52, "effective_density_of_conduction_states_at_300_K_per_cm3": 9.4e+18, "conduction_bottom_at": "Γ", "distance_to_the_next_conduction_band_eV": 1.26, "hole_mass_mₑ": 14, "hole_masses_by_direction_mₑ": {"along c": 6.3, "along a": 22, "along b": "over 50"}, "hole_density_of_states_mass_mₑ": 16, "effective_density_of_valence_states_at_300_K_per_cm3": 1.6e+21, "valence_top_at": "near k = (0.3, 0, 0)", "distance_to_the_next_valence_band_eV": 0.0}, "structure": {"cell": {"a": 6.953, "b": 9.904, "c": 6.427}, "sites": [["Ba", "8j", 0.2278, 0.1088, 0], ["O", "4a", 0, 0, 0.25], ["F", "8j", 0.1135, 0.362, 0]], "relaxed_in": "r²SCAN", "starting_structure": "a calculated one from the Open Quantum Materials Database"}, "ground_state": {"method": "r²SCAN", "program": "dft", "energy_above_hull_meV_per_atom": 96, "magnetic_order": "none"}, "notes_on_the_results": {"notes": ["The valence band comes within 0.02 eV of its top at Γ too.", "Holes, whose edge lies at a point near k = (0.3, 0, 0): 6.31 mₑ along c, 22.2 along a and 57 along b, with a harmonic mean of 13.6. Their band comes within 0.02 eV of that edge at Γ, where the gap counts as direct. Their density-of-states mass, with all bands and valleys, is 15.8 mₑ. At the edge's own wavevector, the next band lies 0.14 eV lower. Among the states within 0.1 eV of the edge, that vertical distance falls to zero.", "The remaining notes are on the crystal's structure and ground state.", "Another structure of this formula, one from Alexandria in space group Ibam too but with its atoms arranged differently, lies 21 meV per atom below the crystal."]}, "run_times": {"this_property": ["r²SCAN single point with band energies, 3 runs (10 atoms, 48 k-points): from 10 s (bands at 1 k-point) to 35 s (bands at 87 k-points) on 4 vCPUs (Intel Xeon), summing to 57 s.", "r²SCAN single point with band energies, 3 runs (10 atoms, 48 k-points): from 8 s (bands at 109 k-points) to 23 s (bands at 320 k-points) on 16 vCPUs (Intel Xeon), summing to 51 s.", "BoltzTraP2, band interpolation and Boltzmann transport (10 atoms, 7 bands, 222 irreducible k-points): 11 s on 4 vCPUs (AMD EPYC).", "Together these used 18 vCPU-minutes."]}}